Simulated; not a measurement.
{"formula": "Sr2FeInO5", "space_group": "Cmc2_1", "property": "effective masses", "method": {"name": "r²SCAN+U without spin–orbit coupling or phonons, as the bare bands' conductivity masses, averaged over each edge's carriers at 300 K", "program": "The DFT code and BoltzTraP2 26.3.1"}, "notes": ["A carrier's mass is the harmonic mean over directions.", "The distance to the next band is the least at one k-point, among the states within 0.1 eV of the edge.", "Spin–orbit coupling on its heavy atoms can change the masses markedly.", "The moments are held in their order, which a real crystal may have lost at 300 K. Another order, even of nearly the same energy, can halve or double a heavy mass.", "These masses can depend strongly on the U, and with the same U two codes differed by a quarter in one of our tests. Real carriers in such a crystal may hop as small polarons, which are left out.", "The remaining notes are on the crystal's structure and ground state.", "In our tests on oxides, the gap in r²SCAN with a U missed measured ones by 0.5 eV on average, and was about as often too wide as too narrow.", "r²SCAN+U can choose the wrong magnetic order, or give one to a crystal that really has none."], "caution": "Some of these results are doubtful; see the notes after them.", "values": {"electron_mass_mₑ": 14, "electron_masses_by_direction_mₑ": {"along a": 10, "along b": 15, "along c": 22}, "electron_density_of_states_mass_mₑ": 4.6, "effective_density_of_conduction_states_at_300_K_per_cm3": 2.4e+20, "distance_to_the_next_conduction_band_of_its_spin_eV": 0.0, "hole_mass_mₑ": 5.3, "hole_masses_by_direction_mₑ": {"along c": 2.4, "along a": 8.8, "along b": 21}, "hole_density_of_states_mass_mₑ": 8.4, "effective_density_of_valence_states_at_300_K_per_cm3": 6.1e+20, "distance_to_the_next_valence_band_of_its_spin_eV": 0.0}, "structure": {"cell": {"a": 3.328, "b": 14.189, "c": 10.471}, "sites": [["Sr", "4a", 0, 0.1179, 0], ["Sr", "4a", 0, 0.1328, 0.4223], ["Fe", "4a", 0, 0.4925, 0.2351], ["In", "4a", 0, 0.2168, 0.703], ["O", "4a", 0, 0.0544, 0.6729], ["O", "4a", 0, 0.286, 0.0661], ["O", "4a", 0, 0.2976, 0.3367], ["O", "4a", 0, 0.3752, 0.6983], ["O", "4a", 0, 0.4998, 0.9128]], "relaxed_in": "r²SCAN+U (U = 2.5 eV on Fe)", "starting_structure": "a calculated one from the Alexandria database"}, "ground_state": {"method": "r²SCAN+U", "program": "dft", "energy_above_hull_meV_per_atom": 42, "magnetic_order": "antiferromagnetic"}, "notes_on_the_results": {"notes": ["The magnetic cell is twice as large as the crystal's primitive cell. That folds the bands, so the next band can be the same one, brought from another wavevector.", "The remaining notes are on the crystal's structure and ground state.", "The crystal's relaxation moved far from the starting structure."], "on_the_method": {"known_error": "We have no test on magnets or on bands as narrow as its electrons' and holes', whose masses depend strongly on the functional and the U, and whose real carriers often hop as small polarons."}}, "run_times": {"this_property": ["r²SCAN+U single point with band energies, 7 runs (36 atoms, 90 k-points, spin-polarised): from 80 s (bands at 42 k-points) to 5.7 min (bands at 256 k-points) on 16 vCPUs (AMD EPYC), summing to 26 min.", "BoltzTraP2, band interpolation and Boltzmann transport (36 atoms, 38 bands, 530 irreducible k-points): 10 s on 4 vCPUs (AMD EPYC).", "Together these used 7.0 vCPU-hours."]}}